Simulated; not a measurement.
{"formula": "Mg5Si2O8F2", "space_group": "P2_1/c", "property": "Seebeck coefficient against doping and temperature", "of": {"carriers": "electrons"}, "method": {"name": "Boltzmann equation at a constant relaxation time, on HSE06's bands with spin–orbit coupling, as our own script fitted them to its levels and r²SCAN's", "program": "The DFT code and BoltzTraP2 26.3.1", "known_error": "In our only tests with gaps over 1 eV in r²SCAN, on three oxides and TiCoSb, whose gaps reach 2.2 eV, it fell short of all 14 measured coefficients, typically by a third. Our checks add no k-points between the lines that a note describes, so a value can occasionally be off by several times what they show, above all where many bands cross near an edge, as in a supercell."}, "notes": ["Each mass is that of one parabolic band with as many electrons and the same conductivity or Seebeck coefficient.", "The values without an axis are for grains of all orientations side by side. In so low a symmetry the axes are the conductivity's principal ones, which are found anew at each doping and temperature.", "While one sign of carrier conducts, the coefficient depends on how the relaxation time changes with energy, and not on its length. The second set of values has scattering in proportion to the density of states, which in doped crystals missed measurements by more, nearly always falling short, and sometimes had the wrong sign.", "The highest power factor is sought among the dopings of 10¹⁷ to 10²¹ per cm³ that give the coefficient the carriers' own sign, and leave the Fermi level within 0.5 eV of the gap.", "Doping only moves the Fermi level in the static crystal's bands, which is crude at 10²¹ per cm³. Phonon drag and polarons are left out, and whether the crystal can be so doped or so heated isn't calculated.", "The remaining notes are on the crystal's structure and ground state.", "The gap in r²SCAN is typically 20 to 30% too narrow, by our tests."], "caution": "Some of these results are doubtful; see the notes after them.", "structure": {"cell": {"a": 7.784, "b": 4.726, "c": 10.232, "beta": 109.22}, "sites": [["Mg", "2a", 0, 0, 0], ["Mg", "4e", 0.1983, 0.0077, 0.3282], ["Mg", "4e", 0.4202, 0.0077, 0.1128], ["Si", "4e", 0.2041, 0.5768, 0.1443], ["O", "4e", 0.026, 0.725, 0.1678], ["O", "4e", 0.2066, 0.2353, 0.1453], ["O", "4e", 0.2079, 0.7218, 0.9991], ["O", "4e", 0.3762, 0.731, 0.2604], ["F", "4e", 0.3944, 0.2235, 0.9399]], "relaxed_in": "r²SCAN", "starting_structure": "a measured one from the Crystallography Open Database"}, "values": {"net_doping_per_cm3": [1e+18, 1e+19, 1e+20, 1e+21], "seebeck_coefficient_microvolt_per_K": {"300 K": [-388, -198, -61, null], "600 K": [-477, -282, -112, null], "900 K": [-531, -334, -152, null]}, "seebeck_coefficient_with_scattering_by_density_of_states_microvolt_per_K": {"300 K": [-344, -159, -39, null], "600 K": [-431, -238, -79, null], "900 K": [-483, -287, -112, null]}, "seebeck_coefficient_by_axis_microvolt_per_K": {"best conducting": {"300 K": [-388, -198, -61, null], "600 K": [-477, -282, -112, null], "900 K": [-531, -334, -152, null]}, "second": {"300 K": [-388, -198, -61, null], "600 K": [-478, -282, -112, null], "900 K": [-531, -334, -152, null]}, "third": {"300 K": [-388, -198, -60, null], "600 K": [-477, -282, -112, null], "900 K": [-530, -334, -152, null]}}, "conductivity_over_relaxation_time_1e18_per_ohm_m_s": {"300 K": [0.063, 0.63, 6.1, null], "600 K": [0.062, 0.62, 6.0, null], "900 K": [0.061, 0.61, 5.9, null]}, "conductivity_over_relaxation_time_by_axis_1e18_per_ohm_m_s": {"best conducting": {"300 K": [0.065, 0.65, 6.2, null], "600 K": [0.064, 0.63, 6.2, null], "900 K": [0.062, 0.62, 6.1, null]}, "second": {"300 K": [0.064, 0.64, 6.2, null], "600 K": [0.063, 0.63, 6.1, null], "900 K": [0.062, 0.61, 6.0, null]}, "third": {"300 K": [0.061, 0.61, 5.9, null], "600 K": [0.06, 0.6, 5.8, null], "900 K": [0.059, 0.59, 5.7, null]}}, "fermi_level_above_the_conduction_band_bottom_eV": {"300 K": [-0.05, 0.02, 0.17, null], "600 K": [-0.16, -0.03, 0.16, null], "900 K": [-0.28, -0.1, 0.14, null]}, "conductivity_mass_in_electron_masses": {"300 K": [0.44, 0.45, 0.46, null], "600 K": [0.45, 0.45, 0.47, null], "900 K": [0.46, 0.46, 0.47, null]}, "seebeck_mass_in_electron_masses": {"300 K": [0.44, 0.44, 0.44, null], "600 K": [0.44, 0.44, 0.45, null], "900 K": [0.44, 0.45, 0.45, null]}, "highest_power_factor_over_relaxation_time_1e10_W_per_m_K2_s": {"300 K": 2.8, "600 K": 7.7, "900 K": 14}, "doping_at_that_power_factor_per_cm3": {"300 K": 3e+19, "600 K": 7e+19, "900 K": 1e+20}, "seebeck_coefficient_at_that_power_factor_microvolt_per_K": {"300 K": -130, "600 K": -131, "900 K": -134}, "gap_of_these_bands_eV": 7.02}, "ground_state": {"method": "r²SCAN", "program": "dft", "energy_above_hull_meV_per_atom": 0, "magnetic_order": "none"}, "notes_on_the_results": {"notes": ["The bands are r²SCAN's, corrected by a fit to HSE06's own levels at 36 k-points. Near the edges the fit misses a point that is left out of it by about 1 meV, on average.", "The bands have a gap of 7.02 eV, against a gap of 5.97 eV in r²SCAN with spin–orbit coupling.", "Within 0.3 eV of their bottom, the conduction bands have minima at Γ (one valley).", "The sums count the calculated bands' states within 1.2 eV of the band edges, with BoltzTraP2's limit on the Fermi function's argument (fd._FD_XMAX) set to 60. For the second set, our script finds the mean squared velocity at each energy in bins of 0.005 meV, on up to eight randomly shifted k-meshes.", "BoltzTraP2 interpolated the bands from 850 k-points that symmetry leaves distinct, and misses further points near the edges by about 1 meV. The crystal's lattice planes lie up to 9.7 Å apart, so each k-point near a band edge was put on a line of 16 across the zone, at right angles to those planes. As a check, the sums were repeated with lines of half as many, and with a Fourier series that is smoother from one line to the next, each time with other random shifts. That changes the given tables of Seebeck coefficients and conductivities by 2% or less, with a coefficient's size taken as at least 86 μV/K and at most 500.", "A null Seebeck coefficient at one doping is where the Fermi level would lie over 0.5 eV beyond the gap, which wasn't calculated."]}, "run_times": {"this_property": ["r²SCAN+SOC single point with band energies, 5 runs (34 atoms, 32 k-points): from 20 s (bands at 6 k-points) to 57 s (bands at 61 k-points) on 16 vCPUs (AMD EPYC), summing to 3.7 min.", "Gaussian-process model of a hybrid's correction to the bands, 3 runs: 2 s each on 4 vCPUs (AMD EPYC), summing to 6 s.", "HSE06+SOC single point with band energies, 5 runs (34 atoms, 12 k-points, bands at 6 k-points, light settings): 80 to 91 s each on 32 vCPUs (AMD EPYC), summing to 7.1 min.", "r²SCAN+SOC single point with band energies, 10 runs (34 atoms, 32 k-points): from 74 s (bands at 67 k-points) to 3.0 min (bands at 68 k-points) on 16 vCPUs (Intel Xeon), summing to 21 min.", "BoltzTraP2, band interpolation and Boltzmann transport, 3 runs (34 atoms, 18 bands): from 24 s (431 irreducible k-points) to 29 s (850 irreducible k-points) on 4 vCPUs (Intel Xeon), summing to 80 s.", "BoltzTraP2, band interpolation and search for valleys (34 atoms, 18 bands, 179 irreducible k-points): 3 s on 4 vCPUs (Intel Xeon).", "Together these used 11 vCPU-hours."]}}